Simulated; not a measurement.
{"formula": "Tl2AgAl3F12", "space_group": "R-3m", "property": "orbital make-up of the electronic states", "method": {"name": "r²SCAN, with Löwdin's projections of the states", "program": "our DFT code", "known_error": "In our tests on 61 crystals, our DFT code and VASP agreed within 0.05 eV on a centre and 1 point on a share nine times in ten, but another choice of orbitals often changes a share by 10 to 60% of itself, and typically moves a centre by 0.1 eV, or by 0.3 for an early metal's d and 0.7 for a metal's p."}, "notes": ["Our DFT code projects the states on free atoms' orbitals, made orthogonal by Löwdin's method, and our own script averages over energy, so counts and shares are approximate.", "A shell's centre is the mean energy of the middle 80% of its filled states, over all its element's atoms, and its marks are the means around their 10% and 90% points. Its count includes its share of the bonds, so a formally empty shell has one too.", "What a shell has below the lowest energy that is counted, as in the 2s bands of N, O and F, is left out, so its count can be short.", "Energies are from the valence-band top, and states are counted down to −12 eV, or −17 for Tl 6s. A shell may have gaps between its marks, so its centre is a mean and needn't be a level. Weight in a distant band can pull a mark far out, and the centre too.", "The shares of the highest filled and the lowest empty state are means over any states that are degenerate with them. Those within 0.3 eV can differ, since a flatter band nearby can outweigh that state.", "The rest of the states lies in shells that aren't named, such as most elements' outer s, or in no orbital, as between the atoms. Most metals' empty p shells aren't projected on, so their neighbours' counts and shares take in part of that weight.", "These states are calculated without spin–orbit coupling, which would split Tl 6p.", "The remaining notes are on the crystal's structure and ground state.", "r²SCAN puts Cu's and Ag's filled d levels too high, so such a compound's gap is typically 1 to 2 eV too narrow, and can close.", "With spin–orbit coupling a gap in r²SCAN is usually too narrow, so it needn't be nearer the real one than the gap without."], "structure": {"cell": {"a": 7.014, "c": 17.598}, "sites": [["Tl", "6c", 0, 0, 0.3723], ["Ag", "3a", 0, 0, 0], ["Al", "9d", 0.5, 0, 0.5], ["F", "18h", 0.1239, 0.8761, 0.1594], ["F", "18h", 0.1537, 0.8463, 0.7331]], "relaxed_in": "r²SCAN", "starting_structure": "a calculated one from the Alexandria database"}, "values": {"filled_shells": {"Tl 6s": {"electrons_per_atom": 1.9, "centre_eV": -2.62, "lower_mark_eV": -5.5, "upper_mark_eV": -1.7}, "Tl 6p": {"electrons_per_atom": 0.4, "centre_eV": -4.1, "lower_mark_eV": -5.6, "upper_mark_eV": -1.7}, "Ag 4d": {"electrons_per_atom": 10.0, "centre_eV": -0.52, "lower_mark_eV": -1.9, "upper_mark_eV": 0.0}, "Al 3p": {"electrons_per_atom": 0.5, "centre_eV": -5.95, "lower_mark_eV": -7.5, "upper_mark_eV": -3.7}, "F 2p": {"electrons_per_atom": 5.7, "centre_eV": -4.41, "lower_mark_eV": -6.8, "upper_mark_eV": -2.9}}, "shares_within_0.3_eV_of_the_valence_band_top_percent": {"Ag 4d": 83, "F 2p": 15, "the rest": 1}, "shares_within_0.3_eV_of_the_conduction_band_bottom_percent": {"Tl 6p": 58, "F 2p": 8, "Al 3p": 3, "Tl 6s": 1, "the rest": 30}, "shares_of_the_highest_filled_state_percent": {"Ag 4d": 83, "F 2p": 16, "the rest": 1}, "shares_of_the_lowest_empty_state_percent": {"Tl 6p": 57, "F 2p": 6, "Al 3p": 3, "Tl 6s": 2, "the rest": 33}}, "ground_state": {"method": "r²SCAN", "program": "our DFT code", "energy_above_hull_meV_per_atom": 0, "magnetic_order": "none"}, "run_times": {"this_property": ["Our DFT code, r²SCAN single point with density of states (18 atoms, 5×5×5 k-mesh, 10×10×10 k-mesh for the density of states): 19 s on 16 vCPUs (Intel Xeon)."]}}